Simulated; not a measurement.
{"material": "amorphous SiO₂/largely crystalline HfO₂ with an oxide layer of 50% Al and 50% Ga", "family": "dipole layers between amorphous silica and largely crystalline hafnia", "design": {"dopant": "Ga", "codopant": "Al", "share": 50}, "added_cations_1e14_per_cm2": {"Al": 3.63, "Ga": 3.63}, "method": "Learned potentials made this structure. NEP89 quenched the two films, and PET-MAD relaxed them, and then, with every mass set to 25 u, melted the middle of the stack at 5000 K, held it at 3200 K for 4.5 ps, cooled it to 1400 K in 9 ps and then to 100 K, and relaxed it. r²SCAN at 500 eV (PAW, Γ point, dipole correction) then relaxed it for up to 12 steps, towards 0.12 eV/Å. Atoms tagged 0 stayed where the potentials put them, and those tagged 2 moved as one body. The undoped stacks' and crystalline oxides' values were calculated beforehand in the DFT code, with the same PAW files. A threshold shift is the vacuum step of a blank, which is the same stack with a layer of HfO₂, less this stack's.", "check_against_measurements": "This method missed its check: for six elements, differences between mean shifts were 0.32 V off, where 0.25 was allowed and predicting no change gives 0.44. That supports a large change's direction, and not its size. The other quantities are unchecked. Measured with Al alone, in other stacks: +40 mV for each 10¹⁴/cm² (Suarez-Segovia et al., IEEE Electron Device Letters), and +0.12 V for 0.56 nm of its oxide (Zheng et al., IEEE Transactions on Electron Devices, 2022). No measured shift was compared for Ga.", "limits": "There is no silicon channel, gate metal or fixed charge, and the layer was put at the interface by hand. The potentials have no explicit long-range electrostatics. PET-MAD's energies favour large dipoles more than r²SCAN's do, so it probably exaggerates differences between layers. The slab's free faces can set its gap. The melt's height is fixed by an assumed volume for each oxide, which the added thickness mostly repeats.", "note": "This is one small glass. Its step scatters from glass to glass by 0.6 to 1.2 V, depending on the layer, so only the mean of many is a prediction. A state's shares are as the DFT code divides it among the atoms, and another division would give other shares.", "zero_of_the_shifts": "The blank only adds HfO₂ to HfO₂, which should shift nothing, yet its vacuum step lies 0.26 ± 0.05 V from that of the stack with no layer, for an unknown cause. So the zero of these shifts is unsure by about that much, and those from the blank were mostly more negative than the measured ones.", "threshold_shift_of_all_cells_V": {"mean": 0.173, "standard_error": 0.076, "cells": 128, "mean_from_the_stack_with_no_layer": 0.437}, "r2SCAN": {"vacuum_step_hafnia_less_silica_eV": -1.053, "slab_gap_eV": 3.747, "highest_filled_state_shares": {"Si": 0.0, "O": 0.95, "Hf": 0.05, "Al": 0.0, "Ga": 0.0}, "lowest_empty_state_shares": {"Si": 0.01, "O": 0.46, "Hf": 0.48, "Al": 0.01, "Ga": 0.04}, "threshold_shift_V": -0.34, "largest_force_left_eV_per_angstrom": 0.103, "dopants": {"Al": {"effective_coordination_number": 4.37, "oxygen_bond_angstrom": 1.805, "share_of_its_oxygens_on_Si": 0.07, "share_of_its_oxygens_on_Hf": 0.86}, "Ga": {"effective_coordination_number": 4.36, "oxygen_bond_angstrom": 1.889, "share_of_its_oxygens_on_Si": 0.24, "share_of_its_oxygens_on_Hf": 0.82}}, "Si_O_Si_bridges": 44, "oxygens_on_one_Si": 8, "O_O_bonds": 0}, "structure_from_the_learned_potentials": {"cell_angstrom": [10.5, 10.5, 29.0], "elements": "Si O O O O O O O O O Si Si O Si O O O O O Si O O Si Si Si O O Si O O O O O Si Si Si Si O O O Si O Si O O Si O Si O O O O O O O Si Si O O Si O Si Si O O Si O O O O O Si Hf Hf O Hf Hf O O O Hf O Hf O O O O O O O O O O O Hf Hf O O O O O O O O O O O Hf O O O Hf O Hf Hf O Hf O O Hf O Hf Hf O O Hf O O Hf O O Hf Hf O Hf O O O Hf O Hf O O Hf O O O Al O O Ga Ga Al O O O O O Ga Ga Al Al O O", "tags": "01001000000011111010000110011010001111010101011010101011001001100001111011121212221222222221112211222112122112121211121212221112211121211112122111111111111111111111", "positions_angstrom": [[1.001, 0.464, 6.487], [0.888, 9.32, 10.289], [0.733, 9.462, 5.86], [10.414, 1.648, 6.145], [2.693, 9.772, 12.308], [9.079, 9.995, 8.824], [3.467, 5.588, 7.699], [7.79, 6.24, 5.499], [2.524, 7.428, 5.874], [0.857, 7.606, 7.812], [3.625, 1.691, 6.95], [9.263, 5.832, 6.081], [1.927, 2.442, 11.616], [3.94, 9.393, 13.281], [10.323, 1.75, 13.131], [7.716, 4.77, 12.53], [9.918, 5.849, 12.168], [1.061, 4.887, 8.048], [0.082, 9.379, 12.79], [0.24, 6.236, 8.441], [2.949, 3.075, 7.437], [9.174, 3.035, 8.178], [0.988, 7.881, 6.209], [8.913, 4.726, 11.437], [2.879, 3.744, 11.356], [4.939, 6.402, 5.55], [7.831, 2.153, 6.121], [10.441, 2.447, 14.604], [0.471, 6.322, 10.013], [4.55, 7.909, 7.631], [4.849, 1.536, 10.563], [6.599, 3.22, 8.178], [0.977, 0.293, 8.092], [2.572, 4.368, 8.311], [0.313, 2.175, 11.648], [0.084, 10.428, 9.404], [0.918, 6.108, 11.548], [7.181, 9.11, 10.698], [10.41, 6.859, 5.489], [5.108, 8.588, 12.419], [3.802, 6.824, 6.666], [7.118, 2.792, 10.559], [9.294, 2.764, 6.555], [8.363, 4.81, 9.9], [5.089, 1.95, 6.283], [5.626, 8.565, 10.88], [2.937, 4.039, 9.791], [7.906, 3.385, 9.156], [4.25, 3.618, 15.403], [3.947, 0.714, 8.184], [4.527, 0.195, 14.104], [9.305, 6.053, 7.706], [10.407, 1.15, 10.459], [6.349, 5.993, 7.661], [2.01, 4.988, 11.951], [5.71, 2.597, 11.444], [7.565, 9.588, 9.154], [6.233, 4.165, 5.724], [1.613, 7.454, 12.057], [6.339, 5.727, 6.054], [6.504, 0.295, 8.929], [4.954, 0.433, 9.4], [1.322, 9.033, 11.829], [2.498, 0.951, 6.039], [7.126, 8.416, 8.136], [6.422, 2.822, 6.591], [9.533, 4.225, 5.829], [9.946, 3.49, 11.32], [5.63, 7.189, 9.986], [6.087, 2.172, 12.951], [4.582, 9.516, 10.074], [5.906, 7.376, 8.366], [4.473, 9.571, 16.059], [8.769, 1.206, 19.277], [7.454, 10.154, 19.846], [8.842, 7.017, 23.082], [4.551, 8.023, 19.117], [1.838, 8.271, 21.498], [3.032, 1.436, 18.851], [1.841, 0.296, 21.693], [3.59, 9.683, 21.982], [5.34, 8.271, 21.5], [5.36, 3.784, 19.389], [0.094, 5.867, 23.506], [3.59, 3.06, 23.453], [8.841, 5.544, 21.696], [0.091, 8.307, 23.455], [5.339, 3.02, 21.497], [7.087, 3.059, 23.452], [7.09, 8.309, 23.458], [3.592, 0.62, 23.506], [3.486, 8.494, 14.585], [3.452, 9.554, 19.869], [2.554, 9.379, 17.217], [3.591, 4.432, 21.982], [0.091, 9.682, 21.984], [8.125, 7.918, 17.149], [5.83, 2.072, 18.747], [0.091, 3.058, 23.451], [7.09, 0.62, 23.511], [1.841, 3.022, 21.497], [7.123, 4.615, 19.906], [0.53, 8.886, 19.549], [3.591, 5.869, 23.509], [5.711, 5.124, 17.824], [8.84, 8.271, 21.5], [5.343, 0.295, 21.692], [1.136, 6.809, 19.723], [8.485, 2.742, 18.131], [5.34, 5.546, 21.693], [6.314, 9.266, 15.693], [7.09, 9.682, 21.986], [4.358, 7.501, 17.02], [1.842, 7.016, 23.08], [5.484, 2.031, 14.844], [8.438, 0.004, 17.647], [7.663, 6.021, 18.613], [8.84, 0.295, 21.697], [8.703, 9.466, 14.957], [5.341, 1.767, 23.08], [6.644, 4.039, 15.386], [8.84, 1.767, 23.082], [5.34, 7.017, 23.082], [7.089, 5.87, 23.506], [4.514, 1.072, 16.473], [5.049, 5.519, 15.988], [3.108, 6.81, 19.532], [0.091, 0.619, 23.507], [1.842, 1.768, 23.08], [0.528, 4.682, 19.861], [8.987, 7.007, 14.76], [1.809, 10.228, 18.869], [7.089, 4.432, 21.982], [9.516, 6.639, 18.902], [0.092, 4.432, 21.981], [6.562, 7.627, 19.069], [8.54, 5.268, 16.814], [7.301, 1.611, 15.669], [1.692, 3.108, 19.258], [1.843, 5.546, 21.69], [9.901, 6.843, 16.888], [3.587, 8.31, 23.452], [8.84, 3.021, 21.498], [7.992, 5.23, 14.404], [1.805, 3.67, 17.44], [9.264, 3.633, 14.88], [6.49, 6.597, 15.006], [7.538, 8.098, 15.418], [4.452, 3.681, 11.777], [0.325, 1.296, 19.254], [2.442, 3.979, 15.799], [8.101, 3.227, 16.44], [4.639, 0.951, 18.241], [3.469, 4.086, 19.836], [10.057, 1.348, 15.718], [5.394, 9.786, 18.126], [1.37, 3.158, 14.63], [0.72, 7.886, 15.607], [2.441, 7.475, 16.377], [10.162, 8.576, 14.297], [8.588, 0.414, 15.928], [7.231, 9.252, 18.321], [3.013, 5.786, 15.662], [1.26, 6.707, 17.698]]}, "structure_after_r2SCAN": {"cell_angstrom": [10.5, 10.5, 29.0], "elements": "Si O O O O O O O O O Si Si O Si O O O O O Si O O Si Si Si O O Si O O O O O Si Si Si Si O O O Si O Si O O Si O Si O O O O O O O Si Si O O Si O Si Si O O Si O O O O O Si Hf Hf O Hf Hf O O O Hf O Hf O O O O O O O O O O O Hf Hf O O O O O O O O O O O Hf O O O Hf O Hf Hf O Hf O O Hf O Hf Hf O O Hf O O Hf O O Hf Hf O Hf O O O Hf O Hf O O Hf O O O Al O O Ga Ga Al O O O O O Ga Ga Al Al O O", "tags": "01001000000011111010000110011010001111010101011010101011001001100001111011121212221222222221112211222112122112121211121212221112211121211112122111111111111111111111", "positions_angstrom": [[1.001, 0.464, 6.487], [0.905, 9.303, 10.271], [0.733, 9.462, 5.86], [10.414, 1.648, 6.145], [2.733, 9.706, 12.294], [9.079, 9.995, 8.824], [3.467, 5.588, 7.699], [7.79, 6.24, 5.499], [2.524, 7.428, 5.874], [0.857, 7.606, 7.812], [3.625, 1.691, 6.95], [9.263, 5.832, 6.081], [2.011, 2.39, 11.538], [3.967, 9.234, 13.243], [10.39, 1.606, 13.004], [7.831, 4.598, 12.537], [9.98, 5.826, 12.156], [1.061, 4.887, 8.048], [0.133, 9.214, 12.773], [0.24, 6.236, 8.441], [2.949, 3.075, 7.437], [9.174, 3.035, 8.178], [0.988, 7.881, 6.209], [9.003, 4.681, 11.43], [2.944, 3.716, 11.339], [4.939, 6.402, 5.55], [7.831, 2.153, 6.121], [10.549, 2.19, 14.514], [0.488, 6.306, 10.007], [4.55, 7.909, 7.631], [4.848, 1.522, 10.548], [6.599, 3.22, 8.178], [0.977, 0.293, 8.092], [2.572, 4.368, 8.311], [0.397, 2.138, 11.573], [0.092, 10.402, 9.388], [0.981, 6.054, 11.524], [7.186, 9.085, 10.687], [10.41, 6.859, 5.489], [5.115, 8.429, 12.375], [3.802, 6.824, 6.666], [7.145, 2.751, 10.541], [9.294, 2.764, 6.555], [8.392, 4.788, 9.917], [5.089, 1.95, 6.283], [5.641, 8.515, 10.857], [2.993, 4.087, 9.789], [7.906, 3.385, 9.156], [4.359, 3.363, 15.326], [3.947, 0.714, 8.184], [4.62, -0.009, 14.067], [9.305, 6.053, 7.706], [10.438, 1.156, 10.383], [6.349, 5.993, 7.661], [2.047, 4.925, 11.97], [5.746, 2.546, 11.434], [7.565, 9.588, 9.154], [6.233, 4.165, 5.724], [1.734, 7.392, 11.967], [6.339, 5.727, 6.054], [6.504, 0.295, 8.929], [4.954, 0.414, 9.396], [1.373, 8.963, 11.79], [2.498, 0.951, 6.039], [7.126, 8.416, 8.136], [6.422, 2.822, 6.591], [9.533, 4.225, 5.829], [10.075, 3.489, 11.279], [5.642, 7.147, 9.968], [6.127, 2.056, 12.918], [4.604, 9.49, 10.071], [5.906, 7.376, 8.366], [4.591, 9.309, 15.981], [8.944, 0.844, 19.202], [7.608, 9.813, 19.746], [9.014, 6.601, 22.979], [4.701, 7.655, 19.008], [2.011, 7.855, 21.395], [3.221, 1.063, 18.816], [2.014, -0.12, 21.589], [3.763, 9.267, 21.878], [5.513, 7.855, 21.397], [5.524, 3.444, 19.296], [0.267, 5.451, 23.402], [3.763, 2.644, 23.35], [9.014, 5.128, 21.593], [0.264, 7.891, 23.351], [5.512, 2.604, 21.393], [7.26, 2.643, 23.349], [7.263, 7.893, 23.354], [3.765, 0.204, 23.403], [3.528, 8.293, 14.515], [3.615, 9.154, 19.786], [2.698, 9.058, 17.152], [3.764, 4.016, 21.878], [0.264, 9.266, 21.881], [8.244, 7.619, 17.086], [6.034, 1.753, 18.637], [0.264, 2.643, 23.348], [7.263, 0.204, 23.408], [2.014, 2.606, 21.393], [7.293, 4.256, 19.808], [0.687, 8.55, 19.507], [3.764, 5.453, 23.406], [5.816, 4.853, 17.787], [9.013, 7.855, 21.397], [5.516, -0.12, 21.589], [1.298, 6.437, 19.638], [8.704, 2.396, 18.068], [5.512, 5.13, 21.59], [6.419, 8.965, 15.614], [7.263, 9.266, 21.883], [4.488, 7.194, 16.91], [2.015, 6.6, 22.977], [5.612, 1.797, 14.825], [8.595, -0.317, 17.544], [7.811, 5.702, 18.564], [9.013, -0.121, 21.594], [8.792, 9.166, 14.869], [5.514, 1.351, 22.977], [6.751, 3.744, 15.416], [9.013, 1.351, 22.978], [5.513, 6.601, 22.979], [7.262, 5.454, 23.403], [4.676, 0.801, 16.436], [5.141, 5.259, 15.95], [3.269, 6.43, 19.421], [0.264, 0.204, 23.404], [2.015, 1.353, 22.976], [0.703, 4.312, 19.753], [9.107, 6.703, 14.743], [1.971, 9.884, 18.826], [7.262, 4.017, 21.878], [9.671, 6.319, 18.828], [0.265, 4.016, 21.878], [6.716, 7.307, 19.001], [8.676, 4.957, 16.765], [7.454, 1.329, 15.594], [1.864, 2.739, 19.154], [2.016, 5.131, 21.586], [10.029, 6.555, 16.826], [3.76, 7.894, 23.348], [9.013, 2.605, 21.394], [8.092, 4.946, 14.43], [1.992, 3.3, 17.34], [9.378, 3.35, 14.846], [6.595, 6.31, 14.979], [7.649, 7.807, 15.361], [4.515, 3.657, 11.773], [0.504, 0.942, 19.163], [2.555, 3.718, 15.696], [8.242, 2.915, 16.413], [4.827, 0.622, 18.194], [3.633, 3.708, 19.742], [10.208, 1.025, 15.569], [5.534, 9.456, 18.044], [1.465, 2.926, 14.528], [0.826, 7.618, 15.532], [2.549, 7.211, 16.275], [10.258, 8.287, 14.226], [8.726, 0.121, 15.829], [7.374, 8.932, 18.224], [3.108, 5.52, 15.57], [1.393, 6.417, 17.604]]}, "run_times": ["melt and quench of 2 cells with the learned potential PET-MAD, 64 runs (164 atoms): 2,013 to 5,082 s each on 4 vCPUs (AMD EPYC, Intel Xeon).", "r²SCAN relaxation, 128 runs (164 atoms): 107 to 628 s each on 16 vCPUs (AMD EPYC, Intel Xeon).", "HSE06 single point, 4 runs (164 atoms): 346 to 918 s each on 16 vCPUs (AMD EPYC, Intel Xeon)."]}